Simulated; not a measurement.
{"formula": "Al4Sb3As", "space_group": "P-43m", "property": "a dopant's or impurity's charge states, levels and formation energy", "of": {"defect": "O on As's site"}, "series": ["Guests on As's site in Al4Sb3As (P-43m)", "O on As's site in different crystals"], "results": {"r²SCAN+rVV10": {"method": {"name": "r²SCAN+rVV10 supercell at one k-point, searched from several starting structures in PBEsol, corrected for its size, and set against HSE06's band edges, with the energies of the states that are stable or nearly so from a larger supercell of 96 atoms at four k-points", "program": "VASP 6.6.1 for the supercells and the alignment of the band edges, and our DFT code for the host's permittivities, gap in HSE06 and competing phases, with our own scripts for the search, the relaxations and the size correction", "known_error": "As it's run here, 16 levels of single donors were 0.12 eV from measured ones on average, or 39% of their mean depth. It gave no value for 4 more, which may be the harder ones. The tests of the method as it's run here weren't blind: the calculation, and our rules for which values count, were refined after results on those cases had been seen, though nothing was fitted to them. With earlier builds and no larger supercell, a blind test missed our pass mark on 20 donors, whose depths were 0.15 eV from measured ones on average (75% of the mean depth). Formation energies were checked only for 8 interstitial 3d metals in Si, and were 0.43 eV (16%) from measured ones on average, and mostly too low.", "formation_energies": "They are VASP's, all raised by 0.12 eV, which is our DFT code's difference from it on single points at a charge of +1, each with its own elements. That is because VASP's PAW files here are lighter."}, "values": {"host_band_gap_in_HSE06_eV": 1.42, "stable_charges": [1, -1], "further_charges_may_be_stable": true, "transition_levels": [{"charges": "+1/-1", "above_valence_band_eV": 0.79}], "formation_energy_with_fermi_level_at_valence_band_top_eV": {"+1": 2.63, "0": 3.43, "-1": 4.21}, "formation_energy_with_fermi_level_in_mid_gap_eV": 3.35, "growth_for_these_energies": {"favours_the_defect": "most", "chemical_potentials_from_elements_at_0_K_eV": {"O": -5.61, "As": -1.22}, "in_equilibrium_with": ["the phases into which the crystal would decompose, in its place", "elemental Al", "solid AlAs from the Materials Project", "solid Al₂O₃ from the Materials Project"]}, "capture_of_a_carrier": {"check_of_the_relaxation_energy": {"method": "r²SCAN+rVV10 in VASP, on its own structures, corrected for each cell's size", "in_the_first_supercell_at_one_k_point_eV": 0.54, "in_96_atoms_with_four_k_points_eV": 0.45, "note": "If the defect's level is nearly degenerate, those four can hide a real Jahn–Teller distortion, and that cell's value may itself be too low."}, "charge_before": -1, "captures": "hole", "zero_phonon_line_eV": 0.77, "relaxation_energy_eV": 0.54, "mean_phonon_energy_meV": 13, "huang_rhys_factor": 42.6, "classical_barrier_to_nonradiative_capture_eV": 0.02, "emission_peak_if_radiative_eV": null, "emission_width_at_300_K_eV": null}}, "bader_charges": {"method": "Bader's partition of r²SCAN+rVV10's density in our DFT code, on VASP's structures and spins, in units of e. They are usually much smaller than formal charges.", "by_the_cell's_charge": {"+1": {"guest": -1.79, "atom_that_it_replaces": -2.03, "nearest_neighbours": [{"element": "Al", "count": 3, "mean_charge": 1.99, "in_the_perfect_crystal": 1.91}]}, "−1": {"guest": -1.83, "atom_that_it_replaces": -2.03, "nearest_neighbours": [{"element": "Al", "count": 3, "mean_charge": 1.81, "in_the_perfect_crystal": 1.91}]}}}, "second_code": {"method": "Our DFT code repeated the stable states in r²SCAN+rVV10 as single points on VASP's structures and spins, with its own PAW files and its own energies of the elements. It then searched each for a lower electronic state, with the spin free and the atoms held. The structures, the band edges, any change in a larger supercell and any hydrogen-like estimate are taken from the first calculation, so those aren't checked.", "levels_above_valence_band": {"(+1/−1)": {"VASP_eV": 0.79, "dft_eV": 0.81, "difference_as_percent_of_the_gap": 1.5}}, "formation_energy_from_the_elements_in_mid_gap": {"VASP_eV": -1.17, "dft_eV": -1.05, "difference_as_percent": 10.0}, "search_by_charge": {"+1": "It found no state more than 0.05 eV lower.", "−1": "It found no state more than 0.05 eV lower."}}, "g0w0": {"method": "Our DFT code ran G₀W₀ from r²SCAN, without spin–orbit coupling, on the host's own cell, with a k-mesh of 4×4×4, and on the defect's closed shells, with the supercell's 48 sites and one k-point. A closed shell's quasiparticle gives the level with the atoms held, and our own code corrects that for the cell's size, taking its charge as a point. VASP's energy of the relaxation that follows is added where an electron leaves, and subtracted where one arrives. A level that takes several electrons at once is the mean of its steps. These levels weren't converged in the cell's size or checked against measurements, and a d or f level can depend strongly on the functional from which G₀W₀ starts.", "host's_gap_eV": 1.66, "levels": {"(+1/−1)": {"r²SCAN+rVV10's_level_as_percent_of_HSE06's_gap": 55, "G₀W₀'s_level_above_its_valence_band_eV": 0.88, "as_percent_of_its_gap": 53, "steps": [{"from_charge": 1, "to_charge": 0, "G₀W₀'s_level_with_the_atoms_held_eV": 1.32, "r²SCAN+rVV10's_relaxation_energy_eV": 0.27, "change_in_a_larger_supercell_eV": -0.09}, {"from_charge": -1, "to_charge": 0, "G₀W₀'s_level_with_the_atoms_held_eV": 0.23, "r²SCAN+rVV10's_relaxation_energy_eV": 0.54, "change_in_a_larger_supercell_eV": 0.01}]}}}}, "HSE06": {"method": {"name": "HSE06 supercell at one k-point, with the atoms relaxed from where r²SCAN+rVV10 left them after a search in PBEsol, and corrected for its size, with r²SCAN+rVV10's changes of energy in a larger supercell of 96 atoms at four k-points", "program": "Our DFT code, after the semilocal runs in VASP 6.6.1, with our own scripts for the search, the relaxations and the size correction", "known_error": "As it's run here, 19 levels of single donors were 0.10 eV from measured ones on average, or 32% of their mean depth. It gave no value for 1 more, which may be the harder ones. The tests of the method as it's run here weren't blind: the calculation, and our rules for which values count, were refined after results on those cases had been seen, though nothing was fitted to them. With an earlier build of VASP, no larger supercell and the atoms held, a blind test missed our pass mark on 20 donors, whose depths were 0.13 eV from measured ones on average (59% of the mean depth)."}, "values": {"host_band_gap_eV": 1.42, "stable_charges": [1, -1], "further_charges_may_be_stable": true, "transition_levels": [{"charges": "+1/-1", "above_valence_band_eV": 0.79}]}}, "DD-RSH-CAM": {"method": {"name": "DD-RSH-CAM supercell at one k-point, with the atoms relaxed from where r²SCAN+rVV10 left them after a search in PBEsol, and corrected for its size, with r²SCAN+rVV10's changes of energy in a larger supercell of 96 atoms at four k-points", "program": "Our DFT code, after the semilocal runs in VASP 6.6.1, with our own scripts for the search, the relaxations and the size correction", "known_error": "As it's run here, 20 levels of single donors were 0.15 eV from measured ones on average, or 50% of their mean depth, and mostly too deep. The tests of the method as it's run here weren't blind: the calculation, and our rules for which values count, were refined after results on those cases had been seen, though nothing was fitted to them. With an earlier build of VASP, no larger supercell and the atoms held, a blind test missed our pass mark on 17 donors, whose depths were 0.19 eV from measured ones on average (79% of the mean depth)."}, "values": {"host_band_gap_eV": 1.47, "stable_charges": [1, -1], "further_charges_may_be_stable": true, "transition_levels": [{"charges": "+1/-1", "above_valence_band_eV": 0.78, "below_conduction_band_eV": 0.69}]}}}, "formation_energy_from_the_elements_in_mid_gap": {"about": "The guest comes from its element at 0 K, and any atom that it replaces returns to its own, so no compound limits their chemical potentials. The Fermi level is in the middle of HSE06's gap, and each method has its own lowest charge there. The elements have r²SCAN's structures and magnetic orders in each method, but for weak moments and moves worth under 0.05 eV, and any change that r²SCAN found in a larger supercell is added in each. Unless it's noted otherwise, the r²SCAN and rev-vdW-DF2 values are VASP's, shifted by our DFT code's difference from it on single points in r²SCAN. The HSE06 value comes from the same code and supercells as its levels, with no dispersion forces. The rev-vdW-DF2 value comes from single points in VASP on r²SCAN's structures and spins, at each charge within 0.5 eV of the lowest in r²SCAN. HSE06's and rev-vdW-DF2's formation energies haven't been checked against measurements. The charge in mid-gap is +1 in r²SCAN+rVV10, +1 in HSE06, −1 in rev-vdW-DF2.", "r²SCAN+rVV10": {"program": "VASP, shifted towards our DFT code", "charge": 1, "energy_eV": -1.05}, "HSE06": {"program": "our DFT code", "charge": 1, "energy_eV": -0.76, "by_charge_with_fermi_level_at_valence_band_top_eV": {"+1": -1.47, "−1": 0.11}}, "rev-vdW-DF2": {"program": "VASP, shifted towards our DFT code", "charge": -1, "energy_eV": -1.47}, "agreement": {"on_the_sign": "they agree", "spread_eV": 0.71, "spread_as_percent_of_the_mean_size": 65}}, "explaining_quantities": {"about": "These are for the first supercell, and the charges that came out stable, except those whose energy is only an estimate. Each functional relaxes from the last one's structure, and stops once it's predicted to gain under 8 meV more (16 in r²SCAN, after its first step), so distances may be a few hundredths of an Å off its own minimum, or still the last one's. One k-point can split bonds that should be equal, by as much as 6% for a soft centre in a narrow gap, and so a splitting of that size doesn't show a real distortion. A guest's move off its site may be false too. Orbitals are Kohn–Sham ones at the supercell's one k-point, which misses the band edges, and count from that functional's own valence-band top with no correction for the cell's charge, so they aren't transition levels. The nearest atoms needn't all be bonded.", "host_band_edges_on_r²SCAN+rVV10's_structure_with_the_mean_potentials_aligned": {"r²SCAN+rVV10": {"valence_band_top_eV": 0.0, "conduction_band_bottom_eV": 1.13}, "HSE06": {"valence_band_top_eV": -0.26, "conduction_band_bottom_eV": 1.17}}, "host_static_permittivity_in_r²SCAN_principal_values": [11.3, 11.3, 11.3], "r²SCAN+rVV10": {"moments_and_shares": "within VASP's atomic spheres", "nearest_atoms_of_the_replaced_atom_Å": {"Al": [2.51, 2.51, 2.51, 2.51]}, "by_charge": {"+1": {"no_atom_moved_in_this_functional": true, "nearest_atoms_Å": {"Al": [1.92, 1.92, 1.93], "Sb": [3.74]}, "guest_off_its_site_Å": 0.66, "largest_move_of_a_host_atom_Å": 0.86, "the_cell's_moment_μB": 0, "highest_filled_orbital": {"eV": -0.41, "percent_on_the_guest": 0}, "lowest_empty_orbital": {"eV": 1.01, "percent_on_the_guest": 7}}, "-1": {"nearest_atoms_Å": {"Al": [1.85, 1.85, 1.98, 3.24]}, "guest_off_its_site_Å": 0.89, "largest_move_of_a_host_atom_Å": 1.06, "the_cell's_moment_μB": 0, "highest_filled_orbital": {"eV": -0.11, "percent_on_the_guest": 5}, "lowest_empty_orbital": {"eV": 1.51, "percent_on_the_guest": 3}}}}, "HSE06": {"moments_and_shares": "Hirshfeld's and Voronoi's, in our DFT code", "nearest_atoms_of_the_replaced_atom_Å": {"Al": [2.51, 2.51, 2.51, 2.51]}, "by_charge": {"+1": {"nearest_atoms_Å": {"Al": [1.93, 1.93, 1.93], "Sb": [3.73]}, "guest_off_its_site_Å": 0.67, "largest_move_of_a_host_atom_Å": 0.86, "the_cell's_moment_μB": 0, "highest_filled_orbital": {"eV": -0.45, "percent_on_the_guest": 0}, "lowest_empty_orbital": {"eV": 1.37, "percent_on_the_guest": 7}}, "-1": {"nearest_atoms_Å": {"Al": [1.86, 1.86, 1.99, 3.25]}, "guest_off_its_site_Å": 0.89, "largest_move_of_a_host_atom_Å": 1.07, "the_cell's_moment_μB": 0, "highest_filled_orbital": {"eV": -0.11, "percent_on_the_guest": 4}, "lowest_empty_orbital": {"eV": 1.85, "percent_on_the_guest": 3}}}}, "DD-RSH-CAM": {"moments_and_shares": "Hirshfeld's and Voronoi's, in our DFT code", "nearest_atoms_of_the_replaced_atom_Å": {"Al": [2.51, 2.51, 2.51, 2.51]}, "by_charge": {"+1": {"nearest_atoms_Å": {"Al": [1.92, 1.92, 1.92], "Sb": [3.73]}, "guest_off_its_site_Å": 0.67, "largest_move_of_a_host_atom_Å": 0.86, "the_cell's_moment_μB": 0, "highest_filled_orbital": {"percent_on_the_guest": 0}, "lowest_empty_orbital": {"eV": 1.42, "percent_on_the_guest": 7}}, "-1": {"nearest_atoms_Å": {"Al": [1.85, 1.85, 1.98, 3.24]}, "guest_off_its_site_Å": 0.89, "largest_move_of_a_host_atom_Å": 1.07, "the_cell's_moment_μB": 0, "highest_filled_orbital": {"percent_on_the_guest": 3}, "lowest_empty_orbital": {"eV": 1.91, "percent_on_the_guest": 3}}}}}, "structure": {"host": {"relaxed_in": "r²SCAN+rVV10", "relaxed_by": "our DFT code", "cell": {"a": 6.035}, "sites": [["Al", "4e", 0.2401, 0.2401, 0.2401], ["Sb", "3c", 0, 0.5, 0.5], ["As", "1a", 0, 0, 0]], "starting_structure": "an ordered model of a disordered alloy, made by putting other elements into a structure from the Materials Project or the Crystallography Open Database and relaxing it with the learned potential PET-OMat"}, "defect_in_r²SCAN+rVV10": {"supercell_vectors_Å": [[-6.035, -6.035, 6.035], [-6.035, 6.035, 6.035], [-6.035, 0.0, -12.07]], "the_16_nearest_atoms_from_the_guest_by_charge_Å": {"+1": [["Al", 0.92, 0.92, 1.42], ["Al", 0.92, -1.42, -0.92], ["Al", -1.43, 0.91, -0.91], ["Sb", -0.36, 2.62, -2.64], ["Sb", 2.61, -0.33, -2.66], ["Sb", 2.64, 2.64, 0.34], ["Al", -2.34, -2.3, 2.33], ["Sb", -0.34, 2.51, 3.24], ["Sb", -0.34, -3.23, -2.52], ["Sb", 2.53, -0.34, 3.23], ["Sb", -3.24, -0.35, -2.52], ["Sb", 2.53, -3.25, 0.33], ["Sb", -3.26, 2.52, 0.34], ["Al", 1.02, 4.22, -1.03], ["Al", 4.23, 1.04, -1.06], ["Al", 0.99, 1.03, -4.27]], "-1": [["Al", -0.73, -0.97, 1.39], ["Al", -0.74, 1.41, -0.95], ["Al", 1.88, -0.45, -0.46], ["Al", 2.48, 1.51, 1.44], ["Sb", 0.83, -2.47, -2.46], ["Sb", -2.31, 0.27, -2.74], ["Sb", -2.33, -2.77, 0.32], ["Sb", -2.21, 3.25, 0.34], ["Sb", -2.24, 0.3, 3.25], ["Sb", 0.79, -2.52, 3.07], ["Sb", 0.73, 3.13, -2.54], ["Al", -3.86, -1.15, -1.12], ["Al", -0.65, -4.23, -1.15], ["Al", -0.67, -1.19, -4.24], ["Sb", 0.94, 3.16, 3.1], ["Sb", 3.73, -2.55, 0.17]]}}}, "notes": {"on all the methods": ["Charges from +1 to −1 were calculated, in a supercell of 48 atoms whose images lie 10.5 Å apart. There, at one mean-value k-point, away from Γ, VASP relaxed 52 defect structures with PBEsol, and then, with r²SCAN+rVV10, the best at each charge that the defect held. A relaxation stops, often at its first step in the second functional, once it is predicted to gain under 4 meV more in the first or 8 meV in the second (16 after its first step), and that gain is counted. One that runs out of steps may have up to 50 meV left. The size correction (after Kumagai and Oba) uses a static permittivity of 11.3. Of the structures in PBEsol, 36 began from random distortions, at charges of +1, 0 and −1. Where PBEsol left other forms near the best there, the lowest few were relaxed in r²SCAN+rVV10 too. Last, five in PBEsol began from the best structure of a nearby charge. That stage found no clearly lower state that is counted. Since the first supercell's size can decide between close structures, one more of them, at a charge of −1, was relaxed in r²SCAN+rVV10 in a larger one too. No clearly lower state came of that.", "Only the nearest neighbours are listed, so longer bonds may be left out.", "Every value leaves out spin–orbit coupling, which in r²SCAN+rVV10 narrows the host's gap by 0.18 eV (16%).", "The host was relaxed with its symmetry kept. On a coarser k-mesh that both codes took, VASP's gap with the supercell's PAW files differs from our DFT code's in HSE06 by +0.018 eV (+1.3%), and in DD-RSH-CAM by +0.088 eV (+6.0%). The conduction-band bottom is set by our DFT code's gap, so depths below it from VASP's cells would change by as much against VASP's own.", "DD-RSH-CAM's share of exact exchange comes from the electronic permittivity in r²SCAN, and wasn't made self-consistent. Fitted to the screening in the random-phase approximation on r²SCAN's bands, its inverse range is 1.16 Å⁻¹.", "The search can still miss a lower structure. In 91 settled defects of a random sample, twelve further random starting structures at each charge that they held lowered the least energy at some Fermi level by over 0.1 eV in 11, in r²SCAN's first supercell. The median of those falls was 0.4 eV (17% of the gap), and the largest 1.9 eV. Counting unstable charges too, 27 of 424 states fell by over 0.1 eV. This record's values include no such further random structures.", "To scale any error here, 0.1 eV is 7% of this crystal's gap in HSE06. The tests and other runs of ours that the methods' notes cite mostly used earlier builds of the programs."], "on r²SCAN+rVV10": ["Aligned by the mean electrostatic potential, HSE06's valence-band top lies 0.26 eV below r²SCAN+rVV10's, and its conduction-band bottom 0.04 eV above r²SCAN+rVV10's, whose gap is 1.13 eV with the supercell's settings. Unless it is said below, a deep level stays put while those edges move, so its depth changes by that edge's shift.", "With r²SCAN+rVV10, VASP also relaxed the states that are stable or nearly so in a larger supercell, of 96 atoms whose images lie 14.8 Å apart, and corrected them likewise. That changed their energies by −0.03 eV at +1, −0.11 eV at 0 and −0.11 eV at −1. In that cell they and the perfect crystal were last relaxed with four k-points in place of one, which by itself changed their energies by up to 0.04 eV. The results include those changes, while the structures and the relaxation that follows a capture are the first cell's. Any other charge takes the change of the nearest one that was repeated. Counting from the valence-band top, the first cell alone gave (+1/−1) at 0.83 eV.", "The level (+1/−1) takes more than one electron at once, but there the charge 0 lies 0.01 eV higher, so near that a negative U isn't shown.", "At a charge of +1, it has 3 Al at 1.92 Å, where As had 4 Al at 2.51 Å (of which 1 Al is now 4.03 Å away), and lies 0.7 Å off the site, and one Al atom has moved 0.9 Å away from the defect's site. At a charge of −1, it has 3 Al at 1.85 to 1.98 Å, where As had 4 Al at 2.51 Å (of which 1 Al is now 3.24 Å away), and lies 0.9 Å off the site, and one Al atom has moved 1.1 Å towards the defect's site.", "These energies put the crystal 26 meV per atom above its competing phases of other formulas, which is within the functional's error, so it is taken as level with them, which narrows the chemical potentials' range or fixes them.", "At a charge of −1 the defect can capture a hole from the valence-band top, which frees 0.77 eV. The atoms then move, by 8.9 amu^½ Å in mass-weighted distance, and give 0.54 eV to phonons, so the emission peaks at 0.23 eV. By the forces that set off that motion, the phonons' mean energy is 13 meV, and so the Huang–Rhys factor is 43. That makes the band 0.20 eV wide at half its height in the cold, and 0.40 eV at 300 K. The two states' parabolas cross 0.02 eV up, which is the classical barrier to capture without light. Any error in HSE06's gap passes into these energies. This capture is at the level (0/−1), 0.77 eV above the valence-band top and 0.65 eV below the conduction-band bottom. That isn't among the levels above, since the state at a charge of 0 misses being stable by 0.01 eV where it comes nearest. In that state, with one unpaired electron and 37% of the atoms' spin on one Al, it has 3 Al at 1.91 Å, where As had 4 Al at 2.51 Å (of which 1 Al is now 3.42 Å away), and lies 0.7 Å off the site. Stiff modes rule the phonons' mean energy, so the Huang–Rhys factor is a lower bound. By these energies so much of what the capture frees goes to phonons that it would hardly give light, so its peak and width are only for information. In our tests of an earlier version of this method in GaN, emission peaks were 0.15 to 0.9 eV too low, or 4 to 26% of its gap.", "O₂ is taken as no richer than at 1000 K and 1 bar, and all else is at 0 K.", "The chemical potentials rest on energies at 0 K in r²SCAN+rVV10, by our DFT code, of the elements, the host and any competing phases, each relaxed within its symmetry and searched for lower magnetic states in small cells. Those phases were picked from lists of known and predicted crystals by earlier calculations and learned potentials' estimates, so one may have been missed. Unmeasured cells that seem to be only the host with a little of the guest weren't counted."], "on HSE06": ["Our DFT code then relaxed the perfect cell and three of the defect's structures in HSE06, on the same lattice but without dispersion forces. The perfect cell's atoms moved by up to 0.01 Å, which gained 0.00 eV, and the defect's structures were given the same moves beforehand. The valence-band top and the gap of 1.42 eV are HSE06's by our DFT code for the crystal's own cell, whose atoms were relaxed likewise, but on a k-mesh and with its symmetry kept. That hardly changed the gap.", "At each structure's end our DFT code searched for a lower electronic state, with the net spin free. The atoms were held in that search, so it can miss a state that is lower only once they have moved. For the states that count it found none more than 0.03 eV lower.", "With r²SCAN+rVV10, VASP also relaxed the states that are stable or nearly so in a larger supercell, of 96 atoms whose images lie 14.8 Å apart, and corrected them likewise. That changed their energies by −0.03 eV at +1, −0.11 eV at 0 and −0.11 eV at −1. In that cell they and the perfect crystal were last relaxed with four k-points in place of one, which by itself changed their energies by up to 0.04 eV. HSE06 wasn't run in that cell, and its energies at those charges are given the same changes. Any other charge takes the change of the nearest one that was repeated.", "As the Fermi level rises through the gap, the defect's charge goes from +1 to −1. (+1/−1) lies 0.79 eV above the valence-band top and 0.64 eV below the conduction-band bottom. It takes more than one electron at once, but there the charge 0 lies 0.06 eV higher, so near that a negative U isn't shown.", "Counting from the valence-band top, the study from r²SCAN+rVV10's energies, in the same gap, has (+1/−1) at 0.79 eV.", "At a charge of +1, it has 3 Al at 1.93 Å, where As had 4 Al at 2.52 Å (of which 1 Al is now 4.05 Å away), and lies 0.7 Å off the site, and one Al atom has moved 0.9 Å away from the defect's site. At a charge of −1, it has 3 Al at 1.86 to 1.99 Å, where As had 4 Al at 2.52 Å (of which 1 Al is now 3.25 Å away), and lies 0.9 Å off the site, and one Al atom has moved 1.1 Å towards the defect's site.", "The defect's own relaxation in HSE06 gained 0.00 eV at +1, 0.01 eV at 0 and 0.01 eV at −1.", "The following capture's numbers are only for information, and aren't settled, since one of its two states isn't counted as stable. At a charge of −1 the defect can capture a hole from the valence-band top, which frees 0.72 eV. The atoms then move, by 9.0 amu^½ Å in mass-weighted distance, and give 0.64 eV to phonons, so the emission peaks at 0.08 eV. By the forces that set off that motion, the phonons' mean energy is 15 meV, and so the Huang–Rhys factor is 44. That makes the band 0.23 eV wide at half its height in the cold, and 0.43 eV at 300 K. The two states' parabolas cross 0.00 eV up, which is the classical barrier to capture without light. Any error in HSE06's gap passes into these energies. This capture is at the level (0/−1), 0.72 eV above the valence-band top and 0.70 eV below the conduction-band bottom. That isn't among the levels above, since the state at a charge of 0 misses being stable by 0.06 eV where it comes nearest. In that state, with one unpaired electron and 37% of the atoms' spin on one Al, it has 3 Al at 1.91 Å, where As had 4 Al at 2.52 Å (of which 1 Al is now 3.45 Å away), and lies 0.7 Å off the site."], "on DD-RSH-CAM": ["Our DFT code then relaxed the perfect cell and three of the defect's structures in DD-RSH-CAM, on the same lattice but without dispersion forces. The perfect cell's atoms moved by up to 0.01 Å, which gained 0.00 eV, and the defect's structures were given the same moves beforehand. The valence-band top and the gap of 1.47 eV are DD-RSH-CAM's by our DFT code for the crystal's own cell, whose atoms were relaxed likewise, but on a k-mesh and with its symmetry kept. That hardly changed the gap. DD-RSH-CAM's share of exact exchange falls from 100% at short range to 10% at long range, which is the inverse of the crystal's electronic permittivity, and is half way between at 0.4 Å.", "At each structure's end our DFT code searched for a lower electronic state, with the net spin free. The atoms were held in that search, so it can miss a state that is lower only once they have moved. For the states that count it found none more than 0.03 eV lower.", "With r²SCAN+rVV10, VASP also relaxed the states that are stable or nearly so in a larger supercell, of 96 atoms whose images lie 14.8 Å apart, and corrected them likewise. That changed their energies by −0.03 eV at +1, −0.11 eV at 0 and −0.11 eV at −1. In that cell they and the perfect crystal were last relaxed with four k-points in place of one, which by itself changed their energies by up to 0.04 eV. DD-RSH-CAM wasn't run in that cell, and its energies at those charges are given the same changes. Any other charge takes the change of the nearest one that was repeated.", "As the Fermi level rises through the gap, the defect's charge goes from +1 to −1. (+1/−1) lies 0.78 eV above the valence-band top and 0.69 eV below the conduction-band bottom. It takes more than one electron at once, but there the charge 0 lies 0.06 eV higher, so near that a negative U isn't shown.", "Counting from the valence-band top, the study from r²SCAN+rVV10's energies, in HSE06's gap of 1.4 eV, has (+1/−1) at 0.79 eV. That puts (+1/−1) 0.64 eV below HSE06's conduction-band bottom.", "At a charge of +1, it has 3 Al at 1.92 Å, where As had 4 Al at 2.51 Å (of which 1 Al is now 4.04 Å away), and lies 0.7 Å off the site, and one Al atom has moved 0.9 Å away from the defect's site. At a charge of −1, it has 3 Al at 1.85 to 1.98 Å, where As had 4 Al at 2.51 Å (of which 1 Al is now 3.24 Å away), and lies 0.9 Å off the site, and one Al atom has moved 1.1 Å towards the defect's site.", "The defect's own relaxation in DD-RSH-CAM gained 0.01 eV at +1, 0.01 eV at 0 and 0.02 eV at −1.", "The following capture's numbers are only for information, and aren't settled, since one of its two states isn't counted as stable. At a charge of 0 the defect can capture an electron from the conduction-band bottom, which frees 0.76 eV. Its luminescence isn't settled, since in one parabola the forces would account for under half of the relaxation within the cell (as where a bond forms or breaks, or more rarely where one k-point sets the two states' unlike orientations apart in energy), so these numbers are only for information. The atoms then move, by 8.8 amu^½ Å in mass-weighted distance, and give 0.63 eV to phonons, so the emission peaks at 0.13 eV. Of that relaxation, 0.03 eV is the correction for the cell's size, mostly for the ions' polarisation beyond it. The motion and its forces are only those within the cell. By the forces that set off that motion, the phonons' mean energy is 17 meV, and so the Huang–Rhys factor is 38. That makes the band 0.24 eV wide at half its height in the cold, and 0.43 eV at 300 K. The two states' parabolas cross 0.01 eV up, which is the classical barrier to capture without light. Any error in DD-RSH-CAM's gap passes into these energies. This capture is at the level (0/−1), 0.72 eV above the valence-band top and 0.76 eV below the conduction-band bottom. That isn't among the levels above, since the state at a charge of 0 misses being stable by 0.06 eV where it comes nearest. In that state, with one unpaired electron and 35% of the atoms' spin on one Al, it has 3 Al at 1.91 Å, where As had 4 Al at 2.51 Å (of which 1 Al is now 3.44 Å away), and lies 0.7 Å off the site."]}, "run_times": ["HSE06 single point, with a search for lower states, in our DFT code, 2 runs (48 atoms): 420 to 768 s each on 8 vCPUs (Intel Xeon).", "HSE06 relaxation, with a search for lower states, in our DFT code, 5 runs (48 atoms): 378 to 643 s each on 8 vCPUs (Intel Xeon).", "HSE06 band edges of the host in our DFT code, 2 runs (8 atoms): 8 to 11 s each on 16 vCPUs (AMD EPYC).", "HSE06 relaxation of the host's own cell in our DFT code (8 atoms): 12 s on 8 vCPUs (Intel Xeon).", "DD-RSH-CAM single point, with a search for lower states, in our DFT code, 2 runs (48 atoms): 448 to 914 s each on 8 vCPUs (Intel Xeon).", "DD-RSH-CAM relaxation, with a search for lower states, in our DFT code, 5 runs (48 atoms): 301 to 932 s each on 8 vCPUs (AMD EPYC, Intel Xeon).", "DD-RSH-CAM band edges of the host in our DFT code, 2 runs (8 atoms): 24 to 34 s each on 16 vCPUs (AMD EPYC, Intel Xeon).", "DD-RSH-CAM relaxation of the host's own cell in our DFT code (8 atoms): 22 s on 8 vCPUs (Intel Xeon).", "HSE06 single point of a reference in our DFT code, 2 runs (2 atoms): 10 to 57 s each on 8 vCPUs (AMD EPYC).", "r²SCAN+rVV10 single point, with a search for lower states, in our DFT code, 3 runs (48 atoms): 68 to 118 s each on 8 vCPUs (Intel Xeon).", "r²SCAN+rVV10 single point of a reference in our DFT code, 2 runs (2 atoms): 8 to 19 s each on 8 vCPUs (AMD EPYC).", "G₀W₀ of the host in our DFT code (8 atoms): 72 s on 16 vCPUs (Intel Xeon).", "G₀W₀ of a doped supercell in our DFT code, 2 runs (48 atoms): 73 to 74 s each on 16 vCPUs (AMD EPYC)."]}